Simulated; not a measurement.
{"formula": "AgBiOSe", "space_group": "P4/nmm", "property": "refractive index and optical absorption", "method": {"name": "r²SCAN by independent particles, moved to HSE06's gap, without excitons, local fields, phonons or spin–orbit coupling", "program": "dft", "known_error": "In our tests on 54 crystals with direct gaps over 1.2 eV, it missed the refractive index measured below the gap by 3% on average, while Abbe numbers were about a quarter too high, and absorption near the edge was often only half the measured."}, "notes": ["If p, d or f levels of Bi form a band edge, spin–orbit coupling mixes them, which can shrink the spread between polarisations.", "The onsets share the error of HSE06's gap. In our tests on 56 compounds of Tl, Pb or Bi, HSE06 without spin–orbit coupling missed the measured gap by 0.5 eV on average, and was usually too wide.", "The remaining notes are on the crystal's structure and ground state.", "The ground state's two gaps alone don't show whether spin–orbit coupling has inverted the bands.", "r²SCAN puts Cu's and Ag's filled d levels too high, so such a compound's gap is typically 0.6 to 1.1 eV too narrow, and can close.", "With spin–orbit coupling a gap in r²SCAN is usually too narrow, unless the bands are inverted, so it needn't be nearer the real one than the gap without."], "caution": "Some of these results are doubtful; see the notes after them.", "structure": {"origin_choice": 2, "cell": {"a": 3.992, "c": 9.575}, "sites": [["Ag", "2a", 0.75, 0.25, 0], ["Bi", "2c", 0.25, 0.25, 0.3716], ["O", "2b", 0.75, 0.25, 0.5], ["Se", "2c", 0.25, 0.25, 0.7982]], "relaxed_in": "r²SCAN", "starting_structure": "a calculated one, made by putting other elements into a structure from the Materials Project or the Crystallography Open Database and relaxing it with the learned potential PET-OMat"}, "values": {"refractive_index_at_long_wavelengths": 3.19, "electronic_permittivity": 10.2, "refractive_index_at_589_nm": 3.86, "refractive_index_at_589_nm_by_polarisation": {"across c": 3.95, "along c": 3.68}, "birefringence_at_long_wavelengths": 0.119, "birefringence_at_589_nm": 0.276, "abbe_number": null, "onset_of_direct_absorption_at_1_per_μm_eV": 1.42, "onset_above_band_gap_eV": 0.29, "onset_of_direct_absorption_at_10_per_μm_eV": 2.22, "direct_absorption_at_589_nm_per_μm": 5.1, "efficiency_of_an_ideal_solar_cell_0.5_μm_thick_by_direct_absorption_percent": 23.6}, "ground_state": {"method": "r²SCAN", "program": "dft", "energy_above_hull_meV_per_atom": 0, "magnetic_order": "none"}, "notes_on_the_results": {"notes": ["Every transition is moved up by 0.42 eV, which makes the least direct gap 1.36 eV, as in HSE06. The band gap in HSE06 is 1.13 eV, and without phonons nothing is absorbed between the two.", "The transition across r²SCAN's least direct gap, at Z, is allowed: its Kane energy 2|p|²/m is 2.72 eV, as a mean over polarisations (4.1 across c and 0.00 along c). That is summed over the 2 transitions within about 0.03 eV of the lowest.", "Some polarisation reaches 1 per μm at 1.39 eV, and at 2.05 eV all of them do, a spread of 0.66 eV. By axis, it is first reached at 1.39 eV across c and 2.05 eV along c.", "Up to 8 eV, the mean ε₂, smoothed, has a peak of 14 at 5.0 eV.", "Light of 589 nm lies above the direct gap, so the index there is the real part of a complex one, which we haven't tested and which can change fast with the wavelength. The mean index rises by 0.1931 from 656 to 486 nm, for an Abbe number of 14.9, which doesn't count, since the crystal absorbs at or near those wavelengths.", "Sunlight (AM1.5G) offers 43.6 mA/cm² above the band gap of 1.13 eV, of which a film 500 nm thick on a mirror, with no reflection at its front, absorbs 31.1 by direct transitions. With only the radiative loss of a perfect absorber with that gap, a film's efficiency would be 23.6%.", "Spin–orbit coupling, which is left out, narrows the least direct gap by 0.36 eV, and may move the onsets by as much. The absorption at 589 nm could then be much stronger. A solar cell's efficiency could be far from this one."]}, "run_times": {"this_property": ["HSE06 single point with band energies (8 atoms, 147 k-points, bands at 6 k-points): 33 s on 16 vCPUs (AMD EPYC).", "HSE06 single point (8 atoms, 147 k-points): 26 s on 16 vCPUs (AMD EPYC).", "r²SCAN single point with independent-particle optics, 2 runs (8 atoms, 200 k-points): 13 s (1 k-point for the optics, 12 empty bands) and 97 s (31 empty bands) on 4 vCPUs (AMD EPYC).", "Together these used 23 vCPU-minutes."]}}